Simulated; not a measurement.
{"subject": "A step of wet etching: the Si–O bond of SiF₃–OGa(OH)₂(H₂O), attacked in water by HF₂⁻, with 3 further water molecules", "context": "The cluster is a free molecule that stands for one site of a silicate of Ga, with no lattice to hold it. A metal starts with at most four neighbours here, fewer than it has in many solids, and so may react far more easily than its film. Its levels include its uptake of water, which is taken to be fast, so they aren't like for like with a nonmetal's. It can take up only the case's own few waters, which it shares with any second metal, so it may still have too few. The etchant is met in buffered and dilute HF. Clusters and etchants are crossed systematically, so this needn't be a workable etch, and one step's rate isn't a film's etch rate.", "cluster_smiles": "[OH][Ga]([OH])(<-[OH2])[O:2][Si:1](F)(F)F", "etchant_smiles": "[F-:3].F", "numbered_atoms": "1 is the centre, 2 leaves it, and 3 or an atom like it attacks. Protons on N, O, S and halogens are free to move, so the names are of the starting forms.", "total_charge": -1, "method": {"search": "A learned potential (OrbMol-v2), with a correction for the solvent that we fitted to DFT, searched at random for the complexes, intermediates and saddles, with protons passing directly or by way of the other molecules. It kept only paths on which the named etchant breaks the named bond, though a water may bind the centre too, and which leave the cluster's other bonds whole. So an attack by another of the molecules, on another bond or on a capping group may be faster. It also left out structures with a further bridge to a metal, which can be much lower. Most of that search ran on a quicker network that we taught to copy the potential, which then refined the lowest. A second search tried more of the waters on each metal, and other ways of sharing them and their protons, at the minima and saddles of the likelier paths, and a third did so again at those that then seemed to decide the barrier. DFT converged those that seemed clearly lower, and ωB97M-V chose among them. B3LYP-D4 binds each of a metal's ligands about 10 kJ/mol more weakly than ωB97M-V. That, and its liking for H₃O⁺, were then allowed for in choosing those forms, the paths and the side wells. All structures are closed shells, so no path by way of radicals, or of the solid's own electrons and holes, was searched.", "structures_and_vibrations": "B3LYP-D4 in PySCF, in a C-PCM continuum of water with SMD's radii (but at least 2 Å for metals), then converged the lowest candidates, followed each saddle downhill to both its ends by relaxations in short steps, and gave the vibrations, by differences of its forces. Its basis is def2-SVP on H to F, and def2-TZVP on heavier atoms without the main groups' f functions, with diffuse functions on N, chalcogens and halogens. Every structure, vibration and energy here is from DFT or beyond. ", "energies": "Final energies are single points by PySCF, in the def2-TZVPD basis with density fitting, in SMD's continuum of water at 25 °C, with SMD18's radii for Br and I and at least 2 Å for each metal. Elements past Kr have def2's scalar-relativistic core potentials, and there is no other relativity, no spin–orbit coupling and no counterpoise correction. The second continuum is C-PCM, with 1.2 times the van der Waals radii (1.32 Å for H, and at least 2.4 Å for metals) and no surface tensions. The values in a vacuum are on the same structures. There most ions with two or more negative charges don't bind their last electrons, which only the basis holds in. CCSD(T) is a composite estimate of its basis limit in a vacuum, with ωB97M-V's solvation energy added: Hartree–Fock in quadruple zeta, MP2's correlation extrapolated from triple and quadruple zeta (both by PySCF), and Psi4's DLPNO-CCSD(T) less its local MP2 in triple zeta, with its normal cut-offs, but for a tight one on pairs and looser ones on triples. The bases are jun-cc-pV(n+d)Z for H, B to F and Al to Cl, cc-pwCVnZ for the d block, and aug-cc-pwCVnZ less its highest diffuse shell for the heavier p block, with core potentials from Cu on. The d block's outer cores and the heavier p block's d shells are correlated, and other cores are frozen. On 14 small reactions of ours, the local approximation was 0.014 eV (0.6% of their mean size) from canonical CCSD(T) on average, and at most 0.04 eV (3%), and bound every complex a little too weakly.", "charges_and_bond_orders": "Charges, Wiberg's bond orders (both in intrinsic atomic orbitals) and frontier levels are ωB97M-V's in SMD. Atoms are numbered by their lines in that point's own structure, and angles are in degrees.", "free_energies": "A free energy adds to each method's energy the zero-point and thermal terms of a rigid rotor and harmonic oscillator, with Grimme's free-rotor entropy for soft modes, at 1 mol/L. Each state is the lowest arrangement that was found for it, with no symmetry number or entropy of conformers, so values are for one bond. Changes of conformer and of hydrogen bonds, the moves of protons away from an intermediate's centre or within the reactants' and products' complexes, and a metal's uptake of water are all taken to be fast.", "barriers_and_rates": "The barrier is the largest rise in free energy along the path, from the separate reactants, their complex, or any intermediate that is reached before that rise's top. B3LYP-D4, with estimated thermal terms, judges which minima off the path are so reached. But where such a minimum seemed deep enough to raise the barrier, and its way in lay within about 30 kJ/mol of that top, ωB97M-V at 25 °C settles it for all methods. Every method's barrier is along the path that is lowest by ωB97M-V, which needn't be its own lowest. Rates are Eyring's, with no tunnelling or recrossing. The continuum is that of pure water at 25 °C at every temperature, which is a rough stand-in for a hot or concentrated bath, and its own entropy is counted in the energy. Bringing molecules together costs a gas's entropy here, so a barrier from the separate reactants probably grows too fast with temperature, by roughly 15 kJ/mol in 100 K, and these rates give no reliable activation energy."}, "known_errors": "These calculations missed their check against measurements, in every method. On 31 measured rates of molecules in water, ωB97M-V's barriers are 13 kJ/mol (17%) off on average, which is over a hundredfold in rate. It orders 49 of 53 clearly different pairs of molecules' rates rightly, but its differences are about as far off as the measured ones are large. Against 19 etch rates of Si, Ge and their compounds, each taken as one site's barrier, it's 27 kJ/mol (30%) off, and orders only 16 of 21 clear pairs rightly, so it doesn't predict selectivities. Its 22 activation energies are 30 kJ/mol (51%) too low on average. No molecule tested an oxidation, fluoride's attack on Si, or any bond of Si or Ge but Si–O, and nothing tested HfO₂, ZrO₂, a low-k film or any III–V compound but AlN. For Si–O bonds, ωB97M-V's barriers are 13 kJ/mol (19%) too high on average for four methylsiloxanes with H₃O⁺ and OH⁻, but 30 (30%) too low against six etch rates of silica. In our own tests, three new searches in place of the one, with an earlier and less thorough way of following them up, moved 102 barriers by 4 kJ/mol (6%) on average, 13 of them by over 10, and by at most 26. Converging and vibrating the structures again in a triple-zeta basis on every atom moved 21 smaller cases' barriers by 1.2 kJ/mol (1.4%) on average, and by at most 4. The forces leave out the grid's response. Adding it, on a finer grid, moved 34 structures' free energies by 0.3 kJ/mol on average (0.4% of a typical barrier), and by at most 3.", "separate_reactants": {"about": "The zero of every level is the cluster alone at 1 mol/L, and the etchant together with its waters at 1 mol/L, each in the continuum. Its metal has taken up no more water there, so the other levels include any that it then binds. The etchant's waters are arranged as in a further search, for forms with fewer hydrogen bonds, whose softer vibrations lower the free energy. ", "cluster": {"centre": "Si6", "centre's_charge": 2.12, "centre's_neighbours": [{"atoms": "Si6–O5", "group": "O(Ga), which leaves", "length_ang": 1.563, "bond_order": 0.9, "charge": -1.02, "hydrogen_bonds_accepted": 0}, {"atoms": "Si6–F7", "group": "F", "length_ang": 1.595, "bond_order": 0.64, "charge": -0.58, "hydrogen_bonds_accepted": 0, "angle_from_the_leaving_atom": 114}, {"atoms": "Si6–F8", "group": "F", "length_ang": 1.593, "bond_order": 0.65, "charge": -0.57, "hydrogen_bonds_accepted": 0, "angle_from_the_leaving_atom": 112}, {"atoms": "Si6–F9", "group": "F", "length_ang": 1.595, "bond_order": 0.64, "charge": -0.58, "hydrogen_bonds_accepted": 0, "angle_from_the_leaving_atom": 114}], "highest_filled_eV": -11.111, "lowest_empty_eV": 0.315, "imaginary_modes_counted_as_real_per_cm": ["37i"]}, "etchant_with_its_waters": {"molecules": "HF₂⁻ + 3 H₂O", "highest_filled_eV": -11.33, "imaginary_modes_counted_as_real_per_cm": ["52i"]}}, "mechanism": "associative: the centre takes a new group, and the bond breaks afterwards", "lowest_path_found": [{"point": "the reactants' complex", "molecules": "GaSiH₄O₄F₃ + F⁻ + HF + 3 H₂O", "free_energy_at_25_C_kJ_per_mol": {"PBE0-D3(BJ)": -9.1, "r²SCAN-D4": -14.3, "LC-ωPBE-D3(BJ)": 1.7, "ωB97M-V in C-PCM": -15.1}, "energy_without_thermal_terms_by_ωB97M-V_kJ_per_mol": -72.2, "centre": "Si6", "centre's_charge": 2.1, "centre's_neighbours": [{"atoms": "Si6–O5", "group": "O(Ga), which leaves", "length_ang": 1.561, "bond_order": 0.92, "charge": -1.02, "hydrogen_bonds_accepted": 0}, {"atoms": "Si6–F7", "group": "F", "length_ang": 1.595, "bond_order": 0.65, "charge": -0.57, "hydrogen_bonds_accepted": 0, "angle_from_the_leaving_atom": 112}, {"atoms": "Si6–F8", "group": "F", "length_ang": 1.598, "bond_order": 0.63, "charge": -0.57, "hydrogen_bonds_accepted": 0, "angle_from_the_leaving_atom": 115}, {"atoms": "Si6–F9", "group": "F", "length_ang": 1.595, "bond_order": 0.64, "charge": -0.57, "hydrogen_bonds_accepted": 0, "angle_from_the_leaving_atom": 114}], "imaginary_modes_counted_as_real_per_cm": ["48i"]}, {"point": "saddle 1", "what": "Between the two ends of its descents, Si6–F11 forms and H17 moves from F11 to O4.", "unstable_mode_per_cm": "79i", "that_mode_mostly_changes": ["Si6–F11"], "free_energy_at_25_C_kJ_per_mol": {"ωB97M-V": 16.1, "PBE0-D3(BJ)": 9.0, "r²SCAN-D4": -4.8, "LC-ωPBE-D3(BJ)": 19.1, "ωB97M-V in C-PCM": 4.4}, "energy_without_thermal_terms_by_ωB97M-V_kJ_per_mol": -74.6, "centre": "Si6", "centre's_charge": 2.07, "centre's_neighbours": [{"atoms": "Si6–O5", "group": "O(Ga), which leaves", "length_ang": 1.575, "bond_order": 0.87, "charge": -1.01, "hydrogen_bonds_accepted": 0}, {"atoms": "Si6–F7", "group": "F", "length_ang": 1.6, "bond_order": 0.63, "charge": -0.58, "hydrogen_bonds_accepted": 0, "angle_from_the_leaving_atom": 119}, {"atoms": "Si6–F8", "group": "F", "length_ang": 1.599, "bond_order": 0.63, "charge": -0.58, "hydrogen_bonds_accepted": 0, "angle_from_the_leaving_atom": 120}, {"atoms": "Si6–F9", "group": "F", "length_ang": 1.625, "bond_order": 0.6, "charge": -0.6, "hydrogen_bonds_accepted": 0, "angle_from_the_leaving_atom": 104}, {"atoms": "Si6–F11", "group": "F", "length_ang": 2.427, "bond_order": 0.15, "charge": -0.65, "hydrogen_bonds_accepted": 2, "angle_from_the_leaving_atom": 85}], "other_changing_bonds": [{"atoms": "O4–H17", "length_ang": 1.053, "bond_order": 0.6}, {"atoms": "F11–H17", "length_ang": 1.372, "bond_order": 0.23}]}, {"point": "intermediate 1", "what": "an adduct", "molecules": "GaSiH₄O₄F₄⁻ + HF + 3 H₂O", "free_energy_at_25_C_kJ_per_mol": {"ωB97M-V": -22.5, "PBE0-D3(BJ)": -25.4, "r²SCAN-D4": -36.3, "LC-ωPBE-D3(BJ)": -18.5, "ωB97M-V in C-PCM": -35.3}, "energy_without_thermal_terms_by_ωB97M-V_kJ_per_mol": -111.5, "centre": "Si6", "centre's_charge": 2.03, "centre's_neighbours": [{"atoms": "Si6–O5", "group": "O(Ga), which leaves", "length_ang": 1.627, "bond_order": 0.77, "charge": -1.02, "hydrogen_bonds_accepted": 0}, {"atoms": "Si6–F7", "group": "F", "length_ang": 1.64, "bond_order": 0.59, "charge": -0.61, "hydrogen_bonds_accepted": 0, "angle_from_the_leaving_atom": 121}, {"atoms": "Si6–F8", "group": "F", "length_ang": 1.642, "bond_order": 0.58, "charge": -0.61, "hydrogen_bonds_accepted": 0, "angle_from_the_leaving_atom": 121}, {"atoms": "Si6–F9", "group": "F", "length_ang": 1.691, "bond_order": 0.52, "charge": -0.65, "hydrogen_bonds_accepted": 0, "angle_from_the_leaving_atom": 94}, {"atoms": "Si6–F10", "group": "F", "length_ang": 1.754, "bond_order": 0.45, "charge": -0.61, "hydrogen_bonds_accepted": 1, "angle_from_the_leaving_atom": 93}]}, {"point": "saddle 2", "what": "Between the two ends of its descents, H16 moves from O3 to F11 and H24 moves from O14 to O5.", "unstable_mode_per_cm": "332i", "that_mode_mostly_changes": ["O14–H24", "O5–H24"], "free_energy_at_25_C_kJ_per_mol": {"ωB97M-V": -18.6, "PBE0-D3(BJ)": -24.8, "r²SCAN-D4": -40.0, "LC-ωPBE-D3(BJ)": -17.8, "ωB97M-V in C-PCM": -32.9}, "energy_without_thermal_terms_by_ωB97M-V_kJ_per_mol": -97.0, "note": "By ωB97M-V, with the thermal terms, it lies under a neighbouring minimum, and so is no barrier from that side.", "centre": "Si6", "centre's_charge": 2.06, "centre's_neighbours": [{"atoms": "Si6–O5", "group": "OH(Ga), which leaves", "length_ang": 1.674, "bond_order": 0.65, "charge": -0.89, "hydrogen_bonds_accepted": 0}, {"atoms": "Si6–F7", "group": "F", "length_ang": 1.63, "bond_order": 0.61, "charge": -0.59, "hydrogen_bonds_accepted": 0, "angle_from_the_leaving_atom": 122}, {"atoms": "Si6–F8", "group": "F", "length_ang": 1.674, "bond_order": 0.54, "charge": -0.64, "hydrogen_bonds_accepted": 0, "angle_from_the_leaving_atom": 91}, {"atoms": "Si6–F9", "group": "F", "length_ang": 1.704, "bond_order": 0.49, "charge": -0.6, "hydrogen_bonds_accepted": 0, "angle_from_the_leaving_atom": 89}, {"atoms": "Si6–F10", "group": "F", "length_ang": 1.637, "bond_order": 0.59, "charge": -0.59, "hydrogen_bonds_accepted": 0, "angle_from_the_leaving_atom": 120}], "other_changing_bonds": [{"atoms": "O3–H16", "length_ang": 1.166, "bond_order": 0.46}, {"atoms": "O5–H24", "length_ang": 1.145, "bond_order": 0.47}, {"atoms": "F11–H16", "length_ang": 1.182, "bond_order": 0.37}, {"atoms": "O14–H24", "length_ang": 1.28, "bond_order": 0.35}]}, {"point": "intermediate 2", "what": "an adduct", "molecules": "GaSiH₄O₄F₄⁻ + HF + 3 H₂O", "free_energy_at_25_C_kJ_per_mol": {"ωB97M-V": -17.7, "PBE0-D3(BJ)": -21.2, "r²SCAN-D4": -34.5, "LC-ωPBE-D3(BJ)": -15.0, "ωB97M-V in C-PCM": -33.4}, "energy_without_thermal_terms_by_ωB97M-V_kJ_per_mol": -101.6, "centre": "Si6", "centre's_charge": 2.06, "centre's_neighbours": [{"atoms": "Si6–O5", "group": "OH(Ga), which leaves", "length_ang": 1.686, "bond_order": 0.62, "charge": -0.86, "hydrogen_bonds_accepted": 0}, {"atoms": "Si6–F7", "group": "F", "length_ang": 1.629, "bond_order": 0.61, "charge": -0.59, "hydrogen_bonds_accepted": 0, "angle_from_the_leaving_atom": 122}, {"atoms": "Si6–F8", "group": "F", "length_ang": 1.672, "bond_order": 0.54, "charge": -0.64, "hydrogen_bonds_accepted": 0, "angle_from_the_leaving_atom": 91}, {"atoms": "Si6–F9", "group": "F", "length_ang": 1.694, "bond_order": 0.5, "charge": -0.61, "hydrogen_bonds_accepted": 0, "angle_from_the_leaving_atom": 88}, {"atoms": "Si6–F10", "group": "F", "length_ang": 1.634, "bond_order": 0.59, "charge": -0.59, "hydrogen_bonds_accepted": 0, "angle_from_the_leaving_atom": 120}]}, {"point": "saddle 3", "what": "Between the two ends of its descents, Si6–F11 forms and H18 moves from F11 to O4.", "unstable_mode_per_cm": "86i", "that_mode_mostly_changes": ["Si6–F11", "O4–H18", "F11–H18"], "free_energy_at_25_C_kJ_per_mol": {"ωB97M-V": -4.4, "PBE0-D3(BJ)": -0.8, "r²SCAN-D4": -20.1, "LC-ωPBE-D3(BJ)": 5.2, "ωB97M-V in C-PCM": -20.4}, "energy_without_thermal_terms_by_ωB97M-V_kJ_per_mol": -93.7, "centre": "Si6", "centre's_charge": 2.06, "centre's_neighbours": [{"atoms": "Si6–O5", "group": "OH(Ga), which leaves", "length_ang": 1.722, "bond_order": 0.57, "charge": -0.84, "hydrogen_bonds_accepted": 0}, {"atoms": "Si6–F7", "group": "F", "length_ang": 1.665, "bond_order": 0.55, "charge": -0.63, "hydrogen_bonds_accepted": 0, "angle_from_the_leaving_atom": 88}, {"atoms": "Si6–F8", "group": "F", "length_ang": 1.623, "bond_order": 0.59, "charge": -0.6, "hydrogen_bonds_accepted": 0, "angle_from_the_leaving_atom": 106}, {"atoms": "Si6–F9", "group": "F", "length_ang": 1.679, "bond_order": 0.52, "charge": -0.6, "hydrogen_bonds_accepted": 0, "angle_from_the_leaving_atom": 86}, {"atoms": "Si6–F10", "group": "F", "length_ang": 1.642, "bond_order": 0.59, "charge": -0.6, "hydrogen_bonds_accepted": 0, "angle_from_the_leaving_atom": 149}, {"atoms": "Si6–F11", "group": "F", "length_ang": 2.895, "bond_order": 0.06, "charge": -0.61, "hydrogen_bonds_accepted": 2, "angle_from_the_leaving_atom": 75}], "other_changing_bonds": [{"atoms": "O4–H18", "length_ang": 1.213, "bond_order": 0.41}, {"atoms": "F11–H18", "length_ang": 1.138, "bond_order": 0.41}]}, {"point": "intermediate 3", "what": "an adduct", "molecules": "GaSiH₅O₄F₅⁻ + 3 H₂O", "free_energy_at_25_C_kJ_per_mol": {"ωB97M-V": -57.7, "PBE0-D3(BJ)": -47.3, "r²SCAN-D4": -66.2, "LC-ωPBE-D3(BJ)": -47.3, "ωB97M-V in C-PCM": -66.1}, "energy_without_thermal_terms_by_ωB97M-V_kJ_per_mol": -154.6, "centre": "Si6", "centre's_charge": 2.0, "centre's_neighbours": [{"atoms": "Si6–O5", "group": "OH(Ga), which leaves", "length_ang": 1.826, "bond_order": 0.44, "charge": -0.83, "hydrogen_bonds_accepted": 0}, {"atoms": "Si6–F7", "group": "F", "length_ang": 1.727, "bond_order": 0.47, "charge": -0.62, "hydrogen_bonds_accepted": 1, "angle_from_the_leaving_atom": 89}, {"atoms": "Si6–F8", "group": "F", "length_ang": 1.69, "bond_order": 0.51, "charge": -0.65, "hydrogen_bonds_accepted": 0, "angle_from_the_leaving_atom": 89}, {"atoms": "Si6–F9", "group": "F", "length_ang": 1.688, "bond_order": 0.53, "charge": -0.65, "hydrogen_bonds_accepted": 0, "angle_from_the_leaving_atom": 178}, {"atoms": "Si6–F10", "group": "F", "length_ang": 1.696, "bond_order": 0.51, "charge": -0.65, "hydrogen_bonds_accepted": 0, "angle_from_the_leaving_atom": 90}, {"atoms": "Si6–F11", "group": "F", "length_ang": 1.716, "bond_order": 0.47, "charge": -0.62, "hydrogen_bonds_accepted": 0, "angle_from_the_leaving_atom": 86}]}, {"point": "saddle 4", "what": "Between the two ends of its descents, H18 moves from O14 to O5, H21 moves from O1 to O12 and H23 moves from O12 to O14.", "unstable_mode_per_cm": "450i", "that_mode_mostly_changes": ["O14–H18", "O5–H18"], "free_energy_at_25_C_kJ_per_mol": {"ωB97M-V": -18.5, "PBE0-D3(BJ)": -10.3, "r²SCAN-D4": -34.1, "LC-ωPBE-D3(BJ)": -11.1, "ωB97M-V in C-PCM": -18.7}, "energy_without_thermal_terms_by_ωB97M-V_kJ_per_mol": -101.3, "note": "By ωB97M-V, with the thermal terms, it lies under a neighbouring minimum, and so is no barrier from that side.", "centre": "Si6", "centre's_charge": 2.02, "centre's_neighbours": [{"atoms": "Si6–O5", "group": "OH₂(Ga), which leaves", "length_ang": 1.995, "bond_order": 0.32, "charge": -0.71, "hydrogen_bonds_accepted": 0}, {"atoms": "Si6–F7", "group": "F", "length_ang": 1.68, "bond_order": 0.52, "charge": -0.64, "hydrogen_bonds_accepted": 0, "angle_from_the_leaving_atom": 86}, {"atoms": "Si6–F8", "group": "F", "length_ang": 1.702, "bond_order": 0.49, "charge": -0.6, "hydrogen_bonds_accepted": 0, "angle_from_the_leaving_atom": 85}, {"atoms": "Si6–F9", "group": "F", "length_ang": 1.686, "bond_order": 0.52, "charge": -0.64, "hydrogen_bonds_accepted": 0, "angle_from_the_leaving_atom": 86}, {"atoms": "Si6–F10", "group": "F", "length_ang": 1.681, "bond_order": 0.53, "charge": -0.64, "hydrogen_bonds_accepted": 0, "angle_from_the_leaving_atom": 86}, {"atoms": "Si6–F11", "group": "F", "length_ang": 1.666, "bond_order": 0.55, "charge": -0.63, "hydrogen_bonds_accepted": 0, "angle_from_the_leaving_atom": 179}], "other_changing_bonds": [{"atoms": "O5–H18", "length_ang": 1.164, "bond_order": 0.46}, {"atoms": "O12–H23", "length_ang": 1.601, "bond_order": 0.16}, {"atoms": "O14–H18", "length_ang": 1.264, "bond_order": 0.37}], "other_imaginary_modes_counted_as_real_per_cm": ["44i"]}, {"point": "intermediate 4", "what": "an adduct", "molecules": "GaSiH₅O₄F₅⁻ + 3 H₂O", "free_energy_at_25_C_kJ_per_mol": {"ωB97M-V": -13.3, "PBE0-D3(BJ)": -4.2, "r²SCAN-D4": -24.8, "LC-ωPBE-D3(BJ)": -2.1, "ωB97M-V in C-PCM": -17.8}, "energy_without_thermal_terms_by_ωB97M-V_kJ_per_mol": -102.1, "centre": "Si6", "centre's_charge": 2.03, "centre's_neighbours": [{"atoms": "Si6–O5", "group": "OH₂(Ga), which leaves", "length_ang": 2.169, "bond_order": 0.24, "charge": -0.68, "hydrogen_bonds_accepted": 0}, {"atoms": "Si6–F7", "group": "F", "length_ang": 1.649, "bond_order": 0.57, "charge": -0.62, "hydrogen_bonds_accepted": 0, "angle_from_the_leaving_atom": 179}, {"atoms": "Si6–F8", "group": "F", "length_ang": 1.682, "bond_order": 0.52, "charge": -0.62, "hydrogen_bonds_accepted": 1, "angle_from_the_leaving_atom": 83}, {"atoms": "Si6–F9", "group": "F", "length_ang": 1.676, "bond_order": 0.53, "charge": -0.63, "hydrogen_bonds_accepted": 0, "angle_from_the_leaving_atom": 84}, {"atoms": "Si6–F10", "group": "F", "length_ang": 1.668, "bond_order": 0.54, "charge": -0.63, "hydrogen_bonds_accepted": 0, "angle_from_the_leaving_atom": 84}, {"atoms": "Si6–F11", "group": "F", "length_ang": 1.68, "bond_order": 0.52, "charge": -0.61, "hydrogen_bonds_accepted": 0, "angle_from_the_leaving_atom": 84}]}, {"point": "saddle 5", "what": "Between the two ends of its descents, Si6–O5 breaks.", "unstable_mode_per_cm": "32i", "that_mode_mostly_changes": ["O5–Si6"], "free_energy_at_25_C_kJ_per_mol": {"ωB97M-V": -8.7, "PBE0-D3(BJ)": -3.1, "r²SCAN-D4": -17.5, "LC-ωPBE-D3(BJ)": 2.3, "ωB97M-V in C-PCM": -17.3}, "energy_without_thermal_terms_by_ωB97M-V_kJ_per_mol": -97.1, "centre": "Si6", "centre's_charge": 2.08, "centre's_neighbours": [{"atoms": "Si6–O5", "group": "OH₂(Ga), which leaves", "length_ang": 2.999, "bond_order": 0.04, "charge": -0.71, "hydrogen_bonds_accepted": 0}, {"atoms": "Si6–F7", "group": "F", "length_ang": 1.62, "bond_order": 0.6, "charge": -0.6, "hydrogen_bonds_accepted": 0, "angle_from_the_leaving_atom": 179}, {"atoms": "Si6–F8", "group": "F", "length_ang": 1.679, "bond_order": 0.54, "charge": -0.61, "hydrogen_bonds_accepted": 1, "angle_from_the_leaving_atom": 85}, {"atoms": "Si6–F9", "group": "F", "length_ang": 1.686, "bond_order": 0.53, "charge": -0.61, "hydrogen_bonds_accepted": 1, "angle_from_the_leaving_atom": 84}, {"atoms": "Si6–F10", "group": "F", "length_ang": 1.638, "bond_order": 0.59, "charge": -0.6, "hydrogen_bonds_accepted": 0, "angle_from_the_leaving_atom": 72}, {"atoms": "Si6–F11", "group": "F", "length_ang": 1.646, "bond_order": 0.58, "charge": -0.59, "hydrogen_bonds_accepted": 0, "angle_from_the_leaving_atom": 71}]}, {"point": "the products' complex", "molecules": "SiHOF₄⁻ + GaH₅O₄ + HF + 2 H₂O", "free_energy_at_25_C_kJ_per_mol": {"ωB97M-V": -11.3, "PBE0-D3(BJ)": -16.9, "r²SCAN-D4": -26.1, "LC-ωPBE-D3(BJ)": -7.3, "ωB97M-V in C-PCM": -21.4}, "energy_without_thermal_terms_by_ωB97M-V_kJ_per_mol": -102.5, "centre": "Si6", "centre's_charge": 2.05, "centre's_neighbours": [{"atoms": "Si6–O5", "group": "OH(Ga), which leaves", "length_ang": 3.958, "bond_order": 0, "charge": -0.81, "hydrogen_bonds_accepted": 1}, {"atoms": "Si6–F7", "group": "F", "length_ang": 1.694, "bond_order": 0.51, "charge": -0.62, "hydrogen_bonds_accepted": 1}, {"atoms": "Si6–F8", "group": "F", "length_ang": 1.644, "bond_order": 0.58, "charge": -0.59, "hydrogen_bonds_accepted": 1}, {"atoms": "Si6–F9", "group": "F", "length_ang": 1.632, "bond_order": 0.6, "charge": -0.6, "hydrogen_bonds_accepted": 0}, {"atoms": "Si6–F11", "group": "F", "length_ang": 1.686, "bond_order": 0.53, "charge": -0.64, "hydrogen_bonds_accepted": 0}, {"atoms": "Si6–O12", "group": "OH", "length_ang": 1.672, "bond_order": 0.69, "charge": -0.88, "hydrogen_bonds_accepted": 1}]}], "barrier": {"at_25_C_kJ_per_mol": {"ωB97M-V": 49.0, "PBE0-D3(BJ)": 44.2, "r²SCAN-D4": 48.7, "LC-ωPBE-D3(BJ)": 49.6, "ωB97M-V in C-PCM": 48.8}, "range_over_the_methods_kJ_per_mol": 5.4, "that_range_as_percent_of_ωB97M-V's_barrier": 11, "by_ωB97M-V_it_runs": "from intermediate 3 to saddle 5", "its_parts_by_ωB97M-V_kJ_per_mol": {"energy_in_a_vacuum": -3.7, "the_continuum": 61.2, "zero_point_energy": -5.2, "thermal_enthalpy": 2.1, "minus_T_times_entropy": -5.4}, "the_same_rise_by_the_structures'_B3LYP-D4_kJ_per_mol": 50.7}, "rates": [{"celsius": 25, "barrier_by_ωB97M-V_kJ_per_mol": 49.0, "log10_of_the_rate_per_second_with_1_mol_per_L_of_etchant": {"ωB97M-V": 4.2, "PBE0-D3(BJ)": 5.1, "r²SCAN-D4": 4.3, "LC-ωPBE-D3(BJ)": 4.1, "ωB97M-V in C-PCM": 4.2}}, {"celsius": 80, "barrier_by_ωB97M-V_kJ_per_mol": 48.5, "log10_of_the_rate_per_second_with_1_mol_per_L_of_etchant": {"ωB97M-V": 5.7, "PBE0-D3(BJ)": 6.4, "r²SCAN-D4": 5.7, "LC-ωPBE-D3(BJ)": 5.6, "ωB97M-V in C-PCM": 5.7}}], "another_path": {"mechanism": "associative: the centre takes a new group, and the bond breaks afterwards", "points": ["the reactants' complex", "saddle 1", "intermediate 1", "saddle 2", "intermediate 2", "saddle 3", "intermediate 3", {"point": "saddle 6", "what": "Between the two ends of its descents, Si6–O5 breaks, H18 moves from O14 to O5 and H23 moves from O13 to O14.", "unstable_mode_per_cm": "145i", "that_mode_mostly_changes": ["O14–H18", "O5–H18", "O5–Si6"], "free_energy_at_25_C_kJ_per_mol": {"ωB97M-V": -5.9, "PBE0-D3(BJ)": -0.8, "r²SCAN-D4": -20.9, "LC-ωPBE-D3(BJ)": 4.8, "ωB97M-V in C-PCM": -11.4}, "energy_without_thermal_terms_by_ωB97M-V_kJ_per_mol": -97.2, "centre": "Si6", "centre's_charge": 2.04, "centre's_neighbours": [{"atoms": "Si6–O5", "group": "OH₂(Ga), which leaves", "length_ang": 2.28, "bond_order": 0.19, "charge": -0.69, "hydrogen_bonds_accepted": 0}, {"atoms": "Si6–F7", "group": "F", "length_ang": 1.679, "bond_order": 0.53, "charge": -0.61, "hydrogen_bonds_accepted": 1, "angle_from_the_leaving_atom": 82}, {"atoms": "Si6–F8", "group": "F", "length_ang": 1.665, "bond_order": 0.55, "charge": -0.63, "hydrogen_bonds_accepted": 0, "angle_from_the_leaving_atom": 83}, {"atoms": "Si6–F9", "group": "F", "length_ang": 1.677, "bond_order": 0.53, "charge": -0.61, "hydrogen_bonds_accepted": 0, "angle_from_the_leaving_atom": 83}, {"atoms": "Si6–F10", "group": "F", "length_ang": 1.668, "bond_order": 0.55, "charge": -0.63, "hydrogen_bonds_accepted": 0, "angle_from_the_leaving_atom": 82}, {"atoms": "Si6–F11", "group": "F", "length_ang": 1.64, "bond_order": 0.58, "charge": -0.62, "hydrogen_bonds_accepted": 0, "angle_from_the_leaving_atom": 180}], "other_changing_bonds": [{"atoms": "O5–H18", "length_ang": 1.125, "bond_order": 0.5}, {"atoms": "O13–H23", "length_ang": 1.614, "bond_order": 0.16}, {"atoms": "O14–H18", "length_ang": 1.318, "bond_order": 0.32}]}, "the products' complex"], "barrier_at_25_C_kJ_per_mol": {"ωB97M-V": 51.8, "PBE0-D3(BJ)": 46.5, "r²SCAN-D4": 45.3, "LC-ωPBE-D3(BJ)": 52.1, "ωB97M-V in C-PCM": 54.7}}, "other_minima": [{"point": "intermediate 5", "what": "an adduct", "molecules": "GaSiH₇O₅F₄ + F⁻ + 2 H₂O", "free_energy_at_25_C_kJ_per_mol": {"ωB97M-V": -31.8, "PBE0-D3(BJ)": -26.8, "r²SCAN-D4": -44.9, "LC-ωPBE-D3(BJ)": -27.6, "ωB97M-V in C-PCM": -41.1}, "energy_without_thermal_terms_by_ωB97M-V_kJ_per_mol": -130.1, "centre": "Si6", "centre's_charge": 1.99, "centre's_neighbours": [{"atoms": "Si6–O5", "group": "OH(Ga), which leaves", "length_ang": 1.819, "bond_order": 0.46, "charge": -0.83, "hydrogen_bonds_accepted": 0}, {"atoms": "Si6–F7", "group": "F", "length_ang": 1.689, "bond_order": 0.5, "charge": -0.62, "hydrogen_bonds_accepted": 0, "angle_from_the_leaving_atom": 87}, {"atoms": "Si6–F8", "group": "F", "length_ang": 1.68, "bond_order": 0.53, "charge": -0.64, "hydrogen_bonds_accepted": 0, "angle_from_the_leaving_atom": 176}, {"atoms": "Si6–F9", "group": "F", "length_ang": 1.68, "bond_order": 0.52, "charge": -0.64, "hydrogen_bonds_accepted": 0, "angle_from_the_leaving_atom": 89}, {"atoms": "Si6–F11", "group": "F", "length_ang": 1.679, "bond_order": 0.53, "charge": -0.64, "hydrogen_bonds_accepted": 0, "angle_from_the_leaving_atom": 91}, {"atoms": "Si6–O12", "group": "OH₂", "length_ang": 1.895, "bond_order": 0.4, "charge": -0.72, "hydrogen_bonds_accepted": 0, "angle_from_the_leaving_atom": 88}]}], "ways_into_side_wells": [{"from": "intermediate 1", "to": "intermediate 5", "point": "saddle 7", "what": "Between the two ends of its descents, Si6–O12 forms and H22 moves from F10 to O5.", "unstable_mode_per_cm": "85i", "that_mode_mostly_changes": ["Si6–O12"], "free_energy_at_25_C_kJ_per_mol": {"ωB97M-V": 0.1, "PBE0-D3(BJ)": 4.6, "r²SCAN-D4": -14.1, "LC-ωPBE-D3(BJ)": 8.7, "ωB97M-V in C-PCM": -11.1}, "energy_without_thermal_terms_by_ωB97M-V_kJ_per_mol": -88.4, "centre": "Si6", "centre's_charge": 2.03, "centre's_neighbours": [{"atoms": "Si6–O5", "group": "O(Ga), which leaves", "length_ang": 1.691, "bond_order": 0.64, "charge": -0.94, "hydrogen_bonds_accepted": 1}, {"atoms": "Si6–F7", "group": "F", "length_ang": 1.635, "bond_order": 0.58, "charge": -0.61, "hydrogen_bonds_accepted": 0, "angle_from_the_leaving_atom": 105}, {"atoms": "Si6–F8", "group": "F", "length_ang": 1.654, "bond_order": 0.58, "charge": -0.61, "hydrogen_bonds_accepted": 0, "angle_from_the_leaving_atom": 153}, {"atoms": "Si6–F9", "group": "F", "length_ang": 1.667, "bond_order": 0.55, "charge": -0.63, "hydrogen_bonds_accepted": 0, "angle_from_the_leaving_atom": 91}, {"atoms": "Si6–F11", "group": "F(Ga)", "length_ang": 1.715, "bond_order": 0.48, "charge": -0.59, "hydrogen_bonds_accepted": 0, "angle_from_the_leaving_atom": 87}, {"atoms": "Si6–O12", "group": "OH₂", "length_ang": 2.784, "bond_order": 0.08, "charge": -0.79, "hydrogen_bonds_accepted": 0, "angle_from_the_leaving_atom": 77}], "other_changing_bonds": [{"atoms": "O5–H22", "length_ang": 1.287, "bond_order": 0.34}, {"atoms": "F10–H22", "length_ang": 1.08, "bond_order": 0.47}]}], "net_reaction": {"about": "That bond's reaction with the neutral reagent, between separate molecules in the continuum with no explicit water, each at 1 mol/L but for water, which is pure. Against eight measured equilibria, ωB97M-V's net reactions are 28 kJ/mol (109%) too favourable for the four in which HF replaces a borate's OH, and 6 (47%) off on average for the rest. Against the NBS tables (Wagman et al., J. Phys. Chem. Ref. Data 11, Suppl. 2, 1982), ωB97M-V in SMD hydrates a lone HF 14 kJ/mol (43%) too weakly, and a water 4 kJ/mol (16%) too strongly, which by itself makes the side with HF too high.", "smiles": "F + [OH][Ga]([OH])(<-[OH2])[O][Si](F)(F)F >> F[Si](F)(F)F + [OH][Ga]([OH])([OH])<-[OH2]", "free_energy_at_25_C_kJ_per_mol": {"ωB97M-V": 9.2, "PBE0-D3(BJ)": 10.5, "r²SCAN-D4": 5.5, "LC-ωPBE-D3(BJ)": 13.4, "CCSD(T)": 6.3, "ωB97M-V in C-PCM": 11.6}, "energy_without_thermal_terms_by_ωB97M-V_kJ_per_mol": 22.5}, "other_saddles_or_held_points": {"about": "These are the structures' own B3LYP-D4 energies, with no thermal terms, above the reactants' complex. None is on the paths above.", "list": [{"between": ["the products' complex", "an adduct"], "is_a_saddle": true, "energy_kJ_per_mol": 7.7, "changing_bonds_ang": ["O–Si 2.60"]}, {"between": ["the products' complex", "intermediate 5"], "is_a_saddle": true, "energy_kJ_per_mol": 13.3, "changing_bonds_ang": ["O–H 1.03", "O–Si 2.81", "O–H 1.52"]}]}, "starts_in_the_search": 9403, "series": ["SiF₃ bound to a metal through O, in which what changes is the group that leaves", "SiF₃–OGa(OH)₂(H₂O) with each etchant"], "structures_ang": {"the separate cluster": ["O 0.920 -0.813 -2.324", "Ga 0.415 -0.753 -0.580", "O 0.154 -2.187 0.510", "O 1.891 0.256 0.331", "O -1.011 0.410 -0.440", "Si -1.889 1.245 0.548", "F -1.050 2.077 1.620", "F -2.788 2.316 -0.216", "F -2.912 0.373 1.407", "H 1.572 -1.511 -2.487", "H 0.794 -2.894 0.337", "H 2.080 1.150 -0.006", "H 1.824 0.331 1.300"], "the reactants' complex": ["O -1.879 -1.410 -1.005", "Ga -0.236 -0.621 -0.807", "O 0.873 -0.692 -2.280", "O 0.736 -1.322 0.668", "O -0.615 1.145 -0.347", "Si -0.184 2.288 0.625", "F -1.238 3.485 0.643", "F -0.035 1.843 2.152", "F 1.212 2.971 0.265", "F 2.830 -0.251 0.977", "F -0.009 -0.093 -4.432", "O 3.099 0.662 -1.455", "O -3.131 -1.173 1.389", "O -0.813 -1.057 2.813", "H -1.825 -2.329 -1.309", "H 1.711 -0.196 -2.088", "H 0.201 -1.263 1.516", "H 1.715 -0.833 0.837", "H 0.367 -0.336 -3.507", "H 2.899 1.610 -1.435", "H 3.045 0.367 -0.505", "H -3.621 -0.337 1.365", "H -2.737 -1.267 0.481", "H -0.668 -0.134 3.076", "H -1.698 -1.056 2.364"], "saddle 1": ["O -0.388 3.325 -0.966", "Ga -0.225 1.653 -0.270", "O 1.581 1.153 -0.470", "O -1.337 0.359 -1.146", "O -0.672 1.439 1.495", "Si -1.274 0.529 2.632", "F -2.863 0.462 2.804", "F -0.583 -0.872 2.974", "F -0.914 1.318 4.006", "F 2.190 0.347 -2.621", "F -1.967 -0.913 0.808", "O 0.161 -2.381 0.136", "O 0.205 -1.288 -2.504", "O 2.187 -0.871 1.092", "H -1.314 3.604 -1.027", "H 1.845 0.421 0.173", "H -1.698 -0.238 -0.356", "H 1.011 -0.714 -2.660", "H -0.646 -1.907 0.455", "H 0.211 -2.144 -0.814", "H 1.878 0.806 -1.473", "H -0.053 -1.652 -3.363", "H -0.818 -0.258 -1.750", "H 1.449 -1.480 0.812", "H 2.033 -0.698 2.033"], "intermediate 1": ["O -1.024 1.287 0.576", "Ga 0.508 0.594 -0.177", "O 0.710 1.362 -1.868", "O 0.201 -1.264 -0.640", "O 2.071 0.691 0.751", "Si 2.367 0.393 2.323", "F 2.062 1.516 3.479", "F 2.904 -1.077 2.820", "F 3.968 0.931 2.234", "F 0.742 -0.208 2.603", "F -1.151 2.253 -3.062", "O -2.926 0.962 -1.344", "O -2.039 -1.527 -1.922", "O 0.093 -2.627 1.601", "H -1.143 0.952 1.479", "H 1.484 1.942 -1.937", "H 0.165 -1.871 0.165", "H -0.659 -1.408 -1.167", "H -0.324 1.878 -2.537", "H -2.335 1.083 -0.557", "H -2.474 1.486 -2.037", "H -1.914 -1.597 -2.881", "H -2.440 -0.626 -1.771", "H 0.802 -3.276 1.728", "H 0.352 -1.850 2.142"], "saddle 2": ["O 0.163 0.258 3.385", "Ga 0.143 0.644 1.598", "O -1.493 1.585 1.338", "O 1.379 1.773 0.825", "O -0.053 -0.925 0.516", "Si 1.201 -2.018 0.330", "F 1.323 -3.372 1.230", "F 0.353 -2.857 -0.845", "F 2.065 -1.167 1.527", "F 2.403 -1.707 -0.737", "F -3.457 0.527 0.606", "O 1.700 1.068 -1.774", "O -0.849 0.829 -2.714", "O -1.954 -0.870 -0.987", "H 0.868 -0.374 3.590", "H -2.475 1.063 0.987", "H 1.613 1.348 -0.823", "H 2.242 1.725 1.265", "H -1.380 2.395 0.816", "H 2.119 0.194 -1.733", "H 0.093 0.902 -2.404", "H -0.794 0.536 -3.636", "H -1.623 -0.247 -1.697", "H -0.952 -0.946 -0.194", "H -2.636 -0.366 -0.466"], "intermediate 2": ["O 0.151 0.310 3.315", "Ga 0.176 0.680 1.526", "O -1.421 1.606 1.170", "O 1.501 1.699 0.747", "O 0.010 -0.958 0.496", "Si 1.271 -2.062 0.313", "F 1.377 -3.424 1.200", "F 0.421 -2.877 -0.874", "F 2.103 -1.219 1.523", "F 2.480 -1.745 -0.739", "F -3.455 0.467 0.795", "O 1.673 1.025 -1.870", "O -0.917 0.793 -2.716", "O -2.004 -0.975 -0.988", "H 0.856 -0.311 3.550", "H -2.532 0.993 0.981", "H 1.647 1.288 -0.911", "H 2.363 1.557 1.166", "H -1.315 2.268 0.470", "H 2.098 0.152 -1.871", "H 0.021 0.889 -2.407", "H -1.297 1.682 -2.647", "H -1.701 -0.308 -1.662", "H -0.837 -1.022 -0.131", "H -2.672 -0.509 -0.438"], "saddle 3": ["O 0.412 2.781 1.750", "Ga 0.243 1.105 1.063", "O -0.446 -0.164 2.218", "O 1.809 0.336 0.308", "O -0.948 0.970 -0.448", "Si -0.782 1.729 -1.985", "F -1.754 0.534 -2.618", "F -1.876 2.928 -2.015", "F 0.462 2.611 -1.283", "F -0.001 1.834 -3.426", "F 1.296 -0.285 -1.899", "O -2.097 -1.273 0.110", "O 0.110 -2.545 -0.878", "O 1.313 -2.156 1.628", "H 0.620 3.419 1.050", "H -0.623 0.178 3.107", "H 2.008 -0.502 0.774", "H 1.588 0.017 -0.842", "H -1.511 0.125 -0.369", "H -1.379 -1.837 -0.281", "H -1.805 -1.142 1.035", "H 0.511 -1.784 -1.354", "H 0.582 -2.555 -0.016", "H 0.639 -1.568 2.051", "H 1.629 -2.756 2.319"], "intermediate 3": ["O 2.544 -2.109 -0.509", "Ga 1.431 -0.667 -0.465", "O 2.258 0.977 -0.476", "O 0.379 -0.656 -2.127", "O 0.212 -0.594 0.956", "Si -1.128 -1.814 1.181", "F -2.169 -0.803 0.244", "F -1.606 -0.992 2.577", "F -2.369 -2.950 1.317", "F -0.082 -2.798 2.084", "F -0.550 -2.539 -0.262", "O -0.121 1.820 2.017", "O 0.286 2.786 -0.497", "O -1.483 1.013 -1.636", "H 2.046 -2.932 -0.391", "H 2.958 1.037 -1.144", "H -0.387 0.034 -2.040", "H -0.058 -1.519 -2.244", "H 0.074 0.298 1.388", "H -0.056 2.343 1.182", "H -1.032 1.940 2.326", "H 1.103 2.220 -0.575", "H 0.530 3.677 -0.790", "H -0.957 1.745 -1.235", "H -1.821 0.484 -0.880"], "saddle 4": ["O -1.764 -1.015 1.399", "Ga -1.603 -0.092 -0.197", "O -2.286 -0.758 -1.760", "O -2.241 1.622 -0.014", "O 0.379 0.158 -0.446", "Si 1.420 -1.517 -0.751", "F 1.574 -1.582 0.921", "F -0.082 -2.306 -0.619", "F 1.113 -1.260 -2.388", "F 2.775 -0.527 -0.849", "F 2.263 -2.930 -1.009", "O -0.517 0.471 3.236", "O 0.704 1.663 -2.533", "O 1.113 1.466 1.461", "H -1.325 -1.877 1.326", "H -1.848 -1.596 -1.971", "H -2.011 1.997 0.849", "H 0.778 0.770 0.460", "H 0.801 1.003 -3.240", "H -1.160 1.105 3.587", "H -1.031 -0.114 2.608", "H -0.106 2.150 -2.754", "H 0.522 1.140 2.218", "H 0.504 0.774 -1.248", "H 2.027 1.258 1.714"], "intermediate 4": ["O 0.008 -1.052 -2.798", "Ga 0.626 -1.160 -1.076", "O 2.424 -0.749 -1.009", "O 0.337 -2.618 -0.004", "O -0.357 0.293 -0.075", "Si -2.479 -0.035 0.229", "F -4.087 -0.310 0.466", "F -1.935 -1.287 1.210", "F -2.662 1.258 -0.822", "F -2.281 1.032 1.496", "F -2.320 -1.055 -1.097", "O -0.159 2.509 -1.378", "O 3.240 -0.195 1.470", "O 0.784 0.609 2.148", "H -0.962 -1.088 -2.779", "H 3.000 -0.422 0.527", "H -0.478 -2.479 0.506", "H 0.093 0.429 0.866", "H 2.685 -0.097 -1.677", "H -1.104 2.729 -1.451", "H 0.231 3.235 -0.864", "H 3.521 -1.032 1.870", "H 1.716 0.282 1.998", "H -0.239 1.184 -0.566", "H 0.398 0.018 2.813"], "saddle 5": ["O 0.216 -1.011 -2.750", "Ga 0.811 -1.153 -1.015", "O 2.657 -1.128 -0.908", "O 0.242 -2.540 0.049", "O 0.067 0.417 -0.123", "Si -2.876 -0.068 0.190", "F -4.468 -0.324 0.337", "F -2.415 -1.580 0.753", "F -3.029 1.496 -0.420", "F -2.320 0.581 1.588", "F -2.409 -0.544 -1.315", "O -0.662 2.535 -1.505", "O 3.446 -0.412 1.559", "O 1.171 0.908 2.173", "H -0.746 -0.884 -2.749", "H 3.196 -0.704 0.638", "H -0.672 -2.381 0.340", "H 0.458 0.647 0.784", "H 3.061 -0.570 -1.589", "H -1.593 2.432 -1.229", "H -0.386 3.396 -1.155", "H 3.603 -1.231 2.052", "H 2.021 0.402 2.059", "H -0.070 1.255 -0.655", "H 0.697 0.462 2.891"], "the products' complex": ["O -0.585 -2.317 -1.547", "Ga -0.794 -0.545 -1.163", "O -2.281 0.299 -1.823", "O -0.860 -0.384 0.785", "O 0.701 0.510 -1.619", "Si 2.697 -1.827 0.874", "F 1.623 -2.921 0.153", "F 2.942 -1.134 -0.597", "F 3.656 -3.075 1.303", "F 0.883 2.633 -0.587", "F 3.794 -0.748 1.563", "O 1.450 -1.277 1.842", "O -3.250 2.327 -0.313", "O -1.041 2.143 1.287", "H 0.166 -2.668 -1.035", "H -2.975 -0.329 -2.075", "H -0.927 0.599 1.065", "H -0.044 -0.753 1.224", "H 0.811 1.668 -1.060", "H 1.534 0.029 -1.469", "H 1.716 -0.588 2.472", "H -4.055 2.019 0.130", "H -2.958 1.564 -0.880", "H -0.328 2.458 0.688", "H -1.876 2.314 0.783"], "saddle 6": ["O -0.160 -0.620 -3.105", "Ga 0.439 -0.463 -1.381", "O 2.201 0.074 -1.310", "O 0.039 -1.801 -0.174", "O -0.531 1.075 -0.548", "Si -2.774 0.792 -0.251", "F -2.254 -0.424 0.783", "F -2.540 1.896 0.973", "F -2.592 -0.282 -1.526", "F -2.840 2.043 -1.352", "F -4.387 0.579 -0.041", "O 1.714 -2.195 1.889", "O 2.784 0.278 1.321", "O 0.545 1.619 1.575", "H -1.128 -0.682 -3.091", "H 2.759 -0.377 -1.960", "H -0.823 -1.613 0.237", "H -0.063 1.337 0.441", "H 2.716 0.209 0.333", "H 2.267 -2.963 1.682", "H 1.098 -2.098 1.110", "H 2.523 -0.624 1.625", "H 1.426 1.118 1.557", "H -0.451 1.872 -1.102", "H 0.035 1.249 2.314"], "intermediate 5": ["O 2.227 0.667 2.556", "Ga 1.195 0.849 1.068", "O 0.073 2.294 0.805", "O 2.300 0.901 -0.518", "O 0.154 -0.699 0.798", "Si -1.599 -0.842 1.264", "F -1.241 0.214 2.533", "F -3.228 -0.862 1.674", "F -1.878 -1.743 -0.126", "F 1.192 0.139 -2.512", "F -1.274 -2.208 2.186", "O -1.934 0.707 0.226", "O 1.077 -2.155 -1.216", "O -1.397 0.574 -2.337", "H 2.738 1.469 2.743", "H -0.010 2.848 1.596", "H 1.825 0.580 -1.424", "H 3.141 0.420 -0.437", "H 0.401 -2.749 -1.576", "H -1.785 0.587 -0.766", "H -1.311 1.456 0.478", "H 0.465 -1.301 0.058", "H 1.118 -1.390 -1.844", "H -1.828 -0.158 -2.803", "H -0.421 0.402 -2.425"], "saddle 7": ["O 2.040 1.566 1.966", "Ga 0.964 0.785 0.709", "O -0.204 1.778 -0.334", "O 2.283 0.234 -0.657", "O 0.108 -0.831 1.098", "Si -1.040 -0.803 2.340", "F -0.240 -1.298 3.677", "F -2.532 -0.455 2.963", "F -1.620 -2.291 1.863", "F 0.178 -2.538 -0.539", "F -0.671 0.862 2.520", "O -2.454 0.236 0.179", "O 1.128 -1.026 -2.547", "O -0.603 1.040 -2.904", "H 2.894 1.813 1.581", "H -0.208 2.724 -0.126", "H 1.880 -0.280 -1.459", "H 3.019 -0.300 -0.313", "H 0.430 -0.358 -2.771", "H -2.395 -0.461 -0.491", "H -1.743 0.870 -0.071", "H 0.132 -1.774 0.224", "H 0.686 -1.677 -1.956", "H -0.489 1.366 -1.973", "H -1.544 0.818 -2.980"]}, "run_times": ["search by a learned potential (OrbMol-v2) plus a model of solvation (25 atoms): 842 s on 32 vCPUs (AMD EPYC).", "convergence of saddles, with the descents to their ends, by B3LYP-D4 in C-PCM water, in PySCF, 13 runs (25 atoms): 378 to 1,062 s each on 16 vCPUs (AMD EPYC).", "relaxation of the lowest candidates by B3LYP-D4 in C-PCM water, in PySCF, 8 runs (25 atoms): 347 to 920 s each on 16 vCPUs (AMD EPYC, Intel Xeon).", "search by a learned potential (OrbMol-v2) plus a model of solvation, 5 runs (12 to 25 atoms): 99 to 3,055 s each on 16 vCPUs (AMD EPYC, Intel Xeon).", "vibrations by B3LYP-D4 in C-PCM water, in PySCF, 16 runs (25 atoms): 405 to 878 s each on 32 vCPUs (AMD EPYC, Intel Xeon).", "def2-TZVPD single points in PySCF, in four functionals in SMD water, and in ωB97M-V also in C-PCM and a vacuum, 19 runs (25 atoms): 535 to 1,408 s each on 8 vCPUs (AMD EPYC, Intel Xeon).", "relaxation of the lowest candidates by B3LYP-D4 in C-PCM water, in PySCF (13 atoms): 312 s on 8 vCPUs (Intel Xeon).", "vibrations by B3LYP-D4 in C-PCM water, in PySCF (13 atoms): 237 s on 16 vCPUs (AMD EPYC).", "relaxation of the lowest candidates by B3LYP-D4 in C-PCM water, in PySCF, 7 runs (2 to 12 atoms): 12 to 134 s each on 4 vCPUs (AMD EPYC, Intel Xeon).", "vibrations by B3LYP-D4 in C-PCM water, in PySCF, 6 runs (2 to 12 atoms): 7 to 189 s each on 4 vCPUs (AMD EPYC, Intel Xeon).", "def2-TZVPD single points in PySCF, in four functionals in SMD water, and in ωB97M-V also in C-PCM and a vacuum, 6 runs (2 to 13 atoms): 11 to 319 s each on 4 vCPUs (AMD EPYC, Intel Xeon).", "search by a learned potential (OrbMol-v2) plus a model of solvation, 3 runs (2 to 10 atoms): 11 to 220 s each on 4 vCPUs (AMD EPYC, Intel Xeon)."]}